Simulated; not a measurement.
{"formula": "Sr2Ta2O7", "space_group": "Cmc2_1", "property": "Raman spectrum", "method": {"name": "harmonic modes at Γ, from force constants, Born charges and Raman tensors by perturbation theory in r²SCAN, with Placzek's formula for a powder's areas at 532 nm and 300 K, off resonance", "program": "The DFT code, with our own scripts for the modes, their symmetries and their areas", "known_error": "In our tests on 40 insulators, half of 110 measured Raman lines were met within 1.4%, and nine in ten within 7%; the line of largest area was the one that is measured strongest in 8 of 10 crystals (whose spectra we took from memory), and no efficiency was set against a measured one."}, "notes": ["Strongest means of largest area. Widths aren't calculated, and a narrow line may stand taller.", "Polar modes are given at their transverse frequencies, with only the Raman area that is scattered near those. Their longitudinal and oblique waves scatter at other frequencies, and are left out of the lines, the total and the shares.", "Stability away from Γ wasn't calculated.", "The values leave out spin–orbit coupling.", "The remaining notes are on the crystal's structure and ground state.", "In a wide-gap oxide of Ti, V, Nb, Ta, Mo or W, the gap in r²SCAN is typically 0 to 15% below the measured edge of absorption, by our tests."], "caution": "Some of these results are doubtful; see the notes after them.", "structure": {"cell": {"a": 3.959, "b": 27.291, "c": 5.7}, "sites": [["Sr", "4a", 0, 0.0533, 0], ["Sr", "4a", 0, 0.2133, 0.4835], ["Ta", "4a", 0, 0.3402, 0.4918], ["Ta", "4a", 0, 0.4449, 0.9975], ["O", "4a", 0, 0.0471, 0.501], ["O", "4a", 0, 0.1494, 0.9979], ["O", "4a", 0, 0.292, 0.7231], ["O", "4a", 0, 0.2954, 0.2468], ["O", "4a", 0, 0.3985, 0.7515], ["O", "4a", 0, 0.403, 0.267], ["O", "4a", 0, 0.4978, 0.7411]], "relaxed_in": "r²SCAN", "starting_structure": "a calculated one from the Materials Project"}, "values": {"lines_allowed_by_symmetry": 63, "strongest_line_cm-1": 829, "strongest_line_percent_of_area": 26, "strongest_line_efficiency_1e-9_per_cm_per_sr": 240, "total_efficiency_1e-9_per_cm_per_sr": 890, "lines": [{"frequency_cm-1": 23, "symmetry": "A1", "area_percent_of_strongest": null, "kinetic_energy_and_motion": "O 48%, Sr 41%"}, {"frequency_cm-1": 58, "symmetry": "A2", "area_percent_of_strongest": 32, "kinetic_energy_and_motion": "Ta 79%, Sr 16%"}, {"frequency_cm-1": 236, "symmetry": "A2", "area_percent_of_strongest": 45, "kinetic_energy_and_motion": "O 94%"}, {"frequency_cm-1": 273, "symmetry": "B1", "area_percent_of_strongest": 11, "kinetic_energy_and_motion": "O 98%"}, {"frequency_cm-1": 287, "symmetry": "B1", "area_percent_of_strongest": 12, "kinetic_energy_and_motion": "O 96%"}, {"frequency_cm-1": 324, "symmetry": "A1", "area_percent_of_strongest": 21, "kinetic_energy_and_motion": "O 95%"}, {"frequency_cm-1": 356, "symmetry": "B1", "area_percent_of_strongest": 10, "kinetic_energy_and_motion": "O 99%"}, {"frequency_cm-1": 632, "symmetry": "B2", "area_percent_of_strongest": 15, "kinetic_energy_and_motion": "O 96%; stretches Ta–O"}, {"frequency_cm-1": 829, "symmetry": "A1", "area_percent_of_strongest": 100, "kinetic_energy_and_motion": "O 94%; stretches Ta–O"}, {"frequency_cm-1": 877, "symmetry": "B2", "area_percent_of_strongest": "<1", "kinetic_energy_and_motion": "O 99%; stretches Ta–O"}], "other_lines_cm-1": [60, 66, 83, 89, 90, 97, 101, 106, 111, 117, 121, 123, 129, 130, 139, 141, 144, 167, 177, 184, 192, 208, 212, 224], "optical_modes_by_where_symmetry_allows_them": {"Raman": "11A2", "Raman and infrared": "21A1 + 10B1 + 21B2"}, "mean_electronic_permittivity": 4.12}, "ground_state": {"method": "r²SCAN", "program": "dft", "energy_above_hull_meV_per_atom": 0, "magnetic_order": "none"}, "notes_on_the_results": {"notes": ["Of the 63 lines, 10 are described in full, and 29 of the highest aren't listed at all. What is described has about 65% of the area, and takes in the 8 strongest above 50 cm⁻¹.", "Its lines under 50 cm⁻¹ aren't counted among the strongest, in the shares or in the efficiencies. They lie close to the laser's own line, and their areas go nearly as the inverse square of an unsure frequency. As calculated, and in percent of the strongest line above 50 cm⁻¹, the area is 17 at 23 cm⁻¹.", "The polar mode at 23 cm⁻¹ is so soft that a small error in the forces would move it far."]}, "run_times": {"this_property": ["r²SCAN DFPT Γ-point phonons, permittivity and Born charges with their ground state (22 atoms, 40 k-points, 384-point k-mesh for the field's response in a reduced basis): 11 min on 16 vCPUs (AMD EPYC).", "r²SCAN DFPT Raman tensors and χ⁽²⁾ with their ground state (22 atoms, 15 k-points, 120-point k-mesh for the field's response in a reduced basis): 25 min on 16 vCPUs (Intel Xeon).", "Together these used 9.7 vCPU-hours."]}}